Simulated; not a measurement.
{"formula": "Cr2Rh3Ir4", "space_group": "C2/m", "property": "relaxed structure and formation energy", "method": {"name": "r²SCAN", "program": "dft", "known_error": "On magnetic metals in our tests, it missed measured formation enthalpies by 0.08 eV per atom and volumes by 2% on average. Its competing phases and elements may have used any of our builds. Put on one zero, their energies agreed within 0.13 meV per atom in nine of ten, but about one magnetic run in fifty ended in another state."}, "notes": ["A learned potential took the relaxation's first steps, and DFT finished it. No distortion of lower symmetry was looked for, except any that an order of spins or orbitals brings, so the crystal may be unstable against one.", "The values with spin–orbit coupling rest on a further run, with no atom moved and the spins started along c. All the others leave it out.", "The hull is built from a list of measured and predicted phases of these elements, in the same method. Most of those were relaxed by a learned potential and then loosely by DFT, which in a few left the potential's cell as it was.", "In our tests the cohesive energies of 22 transition metals missed by 0.4 eV per atom on average, and a compound carries its elements' errors in proportion.", "The states at the Fermi level are averaged over about 0.1 eV.", "A label such as Rh1 counts that element's sites, in the structure's order.", "The formation energy is relative to antiferromagnetic bcc Cr, fcc Rh and fcc Ir.", "Our list of phases has no other structure of this formula, so none was compared.", "r²SCAN puts the magnetic metals Cr, Fe and Co too low in energy beside many of their compounds, so one that has been made can seem unstable, most of all where that element is among its competing phases. In our tests, the formation energies of CoSb, Co₂P, Zr₂Co, HfCo₂, FeGe, FeSi and Cr₃Si lay about 0.1 to 0.2 eV per atom above measured ones, but those of Pt's alloys with Cr or Fe (CrPt₃, FePt, FePt₃ and Fe₃Pt) lay about as far below.", "r²SCAN can give a metal moments that are too large, or that the real one lacks, and can choose the wrong order."], "values": {"formation_energy_eV_per_atom": -0.143, "energy_above_hull_meV_per_atom": 50, "cohesive_energy_eV_per_atom": 5.9, "band_gap_eV": 0.0, "states_at_fermi_level_per_eV_per_atom": 0.91, "unenhanced_sommerfeld_coefficient_mJ_per_K2_per_mol_of_atoms": 2.15, "density_g_per_cm3": 15.86, "volume_Å3_per_atom": 13.75, "magnetic_order": "antiferromagnetic", "kind_of_order_is_decided_in_this_method": true, "net_moment_μB_per_formula_unit": 0.0, "formation_energy_with_spin_orbit_eV_per_atom": -0.151, "band_gap_with_spin_orbit_eV": 0.0, "states_at_fermi_level_with_spin_orbit_per_eV_per_atom": 0.9, "dimensions_of_bonding": 3, "is_polar": false, "nearest_neighbours_Å": {"Cr–Ir": 2.65, "Rh–Rh": 2.66, "Cr–Rh": 2.67}, "neighbours": {"Cr": "7 Ir at 2.65 to 2.71 Å and 5 Rh (2 at 2.67, 1 at 2.70 and 2 at 2.71 Å) [cuboctahedron]", "Rh1": "4 Cr at 2.67 Å and 8 Ir (4 at 2.68, 2 at 2.69 and 2 at 2.70 Å) [cuboctahedron]", "Rh2": "3 Rh (2 at 2.66 and 1 at 2.72 Å), 6 Ir (3 at 2.69, 2 at 2.70 and 1 at 2.71 Å) and 3 Cr (1 at 2.70 and 2 at 2.71 Å) [cuboctahedron]", "Ir1": "3 Cr (1 at 2.67 and 2 at 2.71 Å), 3 Ir at 2.68 Å and 6 Rh (4 at 2.69 and 2 at 2.70 Å) [cuboctahedron]", "Ir2": "4 Cr (1 at 2.65, 1 at 2.66 and 2 at 2.70 Å), 4 Ir (2 at 2.68 and 2 at 2.70 Å) and 4 Rh (2 at 2.68, 1 at 2.70 and 1 at 2.71 Å) [cuboctahedron]"}, "shortest_distances_of_other_pairs_Å": {"Cr–Cr": 3.75}, "lowest_mixture_of_other_formulas": [{"formula": "CrIr3", "space_group": "Pm-3m", "share_of_atoms": 0.593, "formation_energy_eV_per_atom": -0.249, "structure_is_from": "the Materials Project"}, {"formula": "CrRh3", "space_group": "Pm-3m", "share_of_atoms": 0.296, "formation_energy_eV_per_atom": -0.155, "structure_is_from": "the Materials Project"}, {"formula": "Rh", "share_of_atoms": 0.111}], "energy_above_that_mixture_meV_per_atom": 50}, "structure": {"cell": {"a": 8.493, "b": 3.81, "c": 8.065, "beta": 108.51}, "sites": [["Cr", "4i", 0.3349, 0, 0.7812], ["Rh", "2a", 0, 0, 0], ["Rh", "4i", 0.3314, 0, 0.4454], ["Ir", "4i", 0.0029, 0, 0.6669], ["Ir", "4i", 0.3357, 0, 0.1111]], "relaxed_in": "r²SCAN", "before_relaxation": {"source": "a calculated one from the Alexandria database", "space_group": "C2/m", "cell": {"a": 8.511, "b": 3.828, "c": 8.102, "beta": 108.3}, "sites": [["Cr", "4i", 0.3341, 0, 0.7814], ["Rh", "2a", 0, 0, 0], ["Rh", "4i", 0.33, 0, 0.4429], ["Ir", "4i", 0.0011, 0, 0.6679], ["Ir", "4i", 0.3356, 0, 0.1109]]}}, "run_times": {"relaxation_and_ground_state": ["The learned potential PET-OMat, first guess at the structure, which DFT may not use (9 atoms): 8 s on 4 vCPUs (Intel Xeon).", "r²SCAN single point, 2 runs (9 atoms): 16 s (72 k-points, spin-polarised) and 18 s (288 k-points, light settings) on 4 vCPUs (Intel Xeon).", "r²SCAN single point, 17 runs (spin-polarised): from 5 s (9 atoms, 320 k-points, light settings) to 61 s (18 atoms, 350 k-points) on 16 vCPUs, summing to 6.4 min.", "r²SCAN relaxation, 2 runs (spin-polarised): 35 s (18 atoms, 150 k-points, 5 steps) and 36 s (9 atoms, 320 k-points, 6 steps) on 16 vCPUs (Intel Xeon).", "r²SCAN single point with band energies (18 atoms, 350 k-points, bands at 286 k-points, spin-polarised): 1.8 min on 16 vCPUs (Intel Xeon).", "r²SCAN single point with density of states (18 atoms, 72 k-points, 576-point k-mesh for the density of states, spin-polarised): 24 s on 16 vCPUs (AMD EPYC).", "r²SCAN+SOC single point with density of states (18 atoms, 72 k-points, 576-point k-mesh for the density of states): 3.0 min on 16 vCPUs (Intel Xeon).", "Together these used 3.5 vCPU-hours."]}}